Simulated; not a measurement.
{"formula": "Zn3Al2Se6", "space_group": "R3", "property": "refractive index and optical absorption", "method": {"name": "r²SCAN by independent particles, moved to HSE06's gap, without excitons, local fields, phonons or spin–orbit coupling", "program": "dft", "known_error": "In our tests on 54 crystals with direct gaps over 1.2 eV, it missed the refractive index measured below the gap by 3% on average, while Abbe numbers were about a quarter too high, and absorption near the edge was often only half the measured."}, "notes": ["The onsets share the error of HSE06's gap. In our tests on 150 semiconductors to which it gave 1 to 4 eV, HSE06 missed the measured gap by 0.3 eV on average, and was up to about 1 eV too narrow in ionic ones.", "The remaining notes are on the crystal's structure and ground state.", "The gap in r²SCAN is typically 20 to 30% too narrow, by our tests."], "caution": "Some of these results are doubtful; see the notes after them.", "values": {"refractive_index_at_long_wavelengths": 2.39, "electronic_permittivity": 5.73, "refractive_index_at_589_nm": 2.52, "refractive_index_at_589_nm_by_polarisation": {"across c": 2.51, "along c": 2.55}, "birefringence_at_long_wavelengths": 0.026, "birefringence_at_589_nm": 0.031, "abbe_number": 14, "onset_of_direct_absorption_at_1_per_μm_eV": 2.97, "onset_above_band_gap_eV": 0.13, "onset_of_direct_absorption_at_10_per_μm_eV": 4.09, "direct_absorption_at_589_nm_per_μm": 0, "efficiency_of_an_ideal_solar_cell_0.5_μm_thick_by_direct_absorption_percent": 5.1}, "structure": {"cell": {"a": 6.871, "c": 19.322}, "sites": [["Zn", "9b", 0.0058, 0.3153, 0], ["Al", "3a", 0, 0, 0.1646], ["Al", "3a", 0, 0, 0.501], ["Se", "3a", 0, 0, 0.29], ["Se", "3a", 0, 0, 0.6267], ["Se", "3a", 0, 0, 0.9476], ["Se", "9b", 0.0031, 0.3348, 0.1273]], "relaxed_in": "r²SCAN", "starting_structure": "a calculated one, made by putting other elements into a structure from the Materials Project or the Crystallography Open Database and relaxing it with the learned potential PET-OMat"}, "ground_state": {"method": "r²SCAN", "program": "dft", "energy_above_hull_meV_per_atom": 21, "magnetic_order": "none"}, "notes_on_the_results": {"notes": ["Every transition is moved up by 0.46 eV, which makes the least direct gap 2.85 eV, as in HSE06. That is also its band gap, to within 0.02 eV.", "The transition across r²SCAN's least direct gap, at Γ, is allowed: its Kane energy 2|p|²/m is 3.06 eV, as a mean over polarisations (0.00 across c and 9.2 along c). Another strong transition lies only 0.13 eV higher, and isn't counted.", "Some polarisation reaches 1 per μm at 2.88 eV, and at 3.00 eV all of them do, a spread of 0.13 eV. By axis, it is first reached at 3.00 eV across c and 2.88 eV along c.", "Up to 10 eV, the mean ε₂, smoothed, has peaks of 12 at 5.6 eV and 9.9 at 6.9 eV.", "Sunlight (AM1.5G) offers 2.8 mA/cm² above the band gap of 2.84 eV, of which a film 500 nm thick on a mirror, with no reflection at its front, absorbs 2.2. With only the radiative loss of a perfect absorber with that gap, a film's efficiency would be 5.1%.", "Spin–orbit coupling, which is left out, narrows the band gap by 0.06 eV, and may move the onsets by as much."]}, "run_times": {"this_property": ["HSE06 single point with band energies (11 atoms, 50 k-points, bands at 3 k-points): 40 s on 16 vCPUs (AMD EPYC).", "r²SCAN single point with independent-particle optics, 2 runs (11 atoms, 4×4×4 k-mesh): 23 s (1 k-point for the optics, 20 empty bands) and 13 min (49 empty bands) on 4 vCPUs (AMD EPYC).", "Together these used 66 vCPU-minutes."]}}